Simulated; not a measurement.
{"material": "amorphous Ti₄₀La₃₇Bi₂₃ oxide", "family": "optical oxide films and glasses", "design": {"base": "Ti", "second": "Bi", "second_percent": 23, "third": "La", "third_percent": 37, "fourth": null, "fourth_percent": 0}, "nominal_atomic_percent": {"Bi": 8.52, "La": 13.7, "O": 62.96, "Ti": 14.81}, "method": "One cell of this glass, which learned potentials quenched from the melt and DFT then relaxed. One cell's values scatter about the glass's. Springs kept the hot anions from pairing. So fast a quench leaves more disorder than a real glass has, and the composition may really crystallise or unmix. VASP then calculated the cells in r²SCAN+rVV10 at one k-point, without spin. A cell counts as relaxed if no force is over 0.15 eV/Å. A learned potential proposes how the ions follow a strain or a field, and directions in which it slides are pinned. That can leave one cell's modulus a fifth too high. The moduli are Voigt's averages, an upper bound. Neighbours are counted within 1.32 times the cation's usual distance to its three nearest anions, and their means are over the cations. The mean bond length averages each kind of bond's median. The formation energy is from the elements' crystals and molecules, whose runs had their own cutoff and k-meshes, with no correction. The electrons' responses are plain r²SCAN's. The spectrum is of independent electrons on a finer mesh, with the empty bands raised by HSE06's shift. Tauc's line is fitted where α is 30,000 to 200,000 per cm, and no gap is given where it ends well below the cells' lowest transitions. The index is at 633 nm, from ε∞ in a finite field, with that spectrum's dispersion.", "check_against_measurements": {"summary": "Against measurements on dense films and bulk glasses of oxides and oxynitrides, this method's mean error, and its root-mean-square error in a change, were: density 1% low and 5% (45 cases); Young's modulus 18% low and 21% (29 cases); index 1% high and 3% (34 cases); dielectric constant κ 3% low and 37% (76 cases); Tauc gap 13% low and 23% (31 cases, and 1 with no value). Over amorphous materials of all sorts, they were 1% high and 2% for 50 bond lengths, and 1% high and 13% for 53 coordination numbers. No formation energy or thermal conductivity was compared.", "properties": {"density": {"bar": "met", "least_change_taken_as_resolved": "12%"}, "Young's modulus": {"bar": "missed, with an error in a change of 21% (23% among films), against a bar of 11% and 64% for predicting no change", "least_change_taken_as_resolved": "26%"}, "refractive index": {"bar": "missed, with an error in a change of 4.1% among films, against a bar of 3.5% and 19% for predicting no change", "least_change_taken_as_resolved": "7%"}, "dielectric constant κ": {"bar": "missed, with an error in a change of 37% (45% among films), against a bar of 15% and 90% for predicting no change", "least_change_taken_as_resolved": "57%"}, "Tauc gap": {"bar": "missed, with an error in a change of 23%, against a bar of 9% and 39% for predicting no change", "least_change_taken_as_resolved": "26%"}, "mean bond length": {"bar": "missed, with an error in a change of 2.7% among films, against a bar of 2% and 22% for predicting no change", "least_change_taken_as_resolved": "4%"}, "mean coordination number": {"bar": "missed, with an error in a change of 13% (15% among films), against a bar of 10% and 69% for predicting no change", "least_change_taken_as_resolved": "17%"}}}, "atoms_in_the_cell": {"Bi": 8, "La": 14, "O": 63, "Ti": 15}, "density_g_per_cm3": 6.039, "youngs_modulus_gpa": 79.168, "mean_coordination": 5.973, "mean_bond_length_angstrom": 2.259, "formation_energy_ev_per_atom": -3.128, "bulk_modulus_gpa": 73.274, "shear_modulus_gpa": 29.99, "failures": [], "structure_from_the_learned_potential": {"cubic_cell_side_angstrom": 11.423, "positions_angstrom": {"Bi": [[8.753, 1.94, 9.59], [6.998, 2.078, 5.76], [10.95, 7.13, 10.91], [9.667, 10.963, 5.661], [10.658, 4.714, 1.971], [10.941, 7.016, 7.052], [6.391, 8.811, 6.204], [4.419, 10.662, 8.068]], "La": [[1.684, 1.715, 6.817], [5.726, 10.852, 0.262], [8.506, 1.873, 2.131], [9.959, 3.444, 6.061], [6.704, 5.225, 3.395], [0.931, 7.693, 3.386], [10.059, 10.5, 0.787], [0.525, 3.922, 9.9], [2.229, 1.381, 0.524], [3.837, 11.058, 3.53], [2.799, 7.261, 8.647], [0.282, 10.243, 9.078], [6.179, 5.396, 7.223], [2.904, 5.254, 1.483]], "O": [[2.374, 10.68, 8.093], [5.369, 8.37, 0.278], [2.782, 7.67, 1.317], [8.032, 3.034, 4.169], [2.607, 3.218, 5.083], [4.482, 8.838, 9.189], [5.494, 7.007, 5.342], [5.06, 6.601, 2.362], [4.024, 2.98, 11.048], [3.007, 5.402, 10.461], [0.78, 4.109, 6.854], [7.002, 9.508, 9.912], [3.486, 8.53, 3.721], [0.986, 10.942, 11.252], [3.622, 5.933, 6.785], [1.276, 6.696, 5.702], [10.453, 2.712, 8.602], [8.134, 4.4, 1.633], [4.437, 1.177, 1.518], [8.321, 10.1, 7.128], [9.733, 1.686, 0.021], [3.405, 10.208, 1.136], [9.077, 9.08, 2.616], [7.619, 8.763, 4.533], [2.838, 5.801, 4.01], [0.175, 11.042, 6.872], [0.123, 4.606, 4.247], [0.444, 6.174, 9.251], [10.523, 0.456, 2.576], [7.766, 0.108, 4.057], [7.797, 3.77, 6.903], [5.528, 4.075, 5.222], [0.006, 1.555, 4.972], [1.935, 0.866, 2.82], [0.48, 9.129, 1.616], [2.152, 2.258, 9.24], [9.426, 10.647, 9.728], [7.199, 7.694, 7.774], [7.511, 6.771, 10.758], [10.396, 8.108, 5.18], [7.923, 3.925, 9.937], [4.024, 1.631, 7.405], [2.71, 11.321, 5.609], [5.815, 4.687, 0.262], [0.702, 6.111, 1.249], [3.21, 8.634, 6.358], [5.73, 9.748, 2.583], [9.925, 8.228, 8.873], [0.885, 9.993, 4.427], [7.825, 11.019, 1.389], [1.283, 3.456, 0.734], [1.493, 8.478, 10.359], [4.915, 1.516, 4.388], [8.994, 1.345, 6.436], [0.852, 8.54, 7.504], [4.986, 3.748, 8.731], [4.679, 3.702, 2.577], [5.22, 6.333, 9.316], [4.531, 0.519, 9.842], [10.084, 6.637, 2.759], [6.746, 1.927, 0.524], [9.952, 5.196, 11.255], [8.288, 6.153, 4.778]], "Ti": [[3.61, 7.032, 5.342], [5.255, 2.741, 0.98], [7.551, 10.069, 3.03], [0.486, 0.356, 3.722], [4.698, 4.793, 10.225], [7.919, 5.052, 11.281], [1.726, 9.909, 6.184], [8.494, 9.35, 8.794], [1.914, 9.317, 0.529], [9.113, 7.583, 4.036], [3.983, 2.174, 9.082], [6.07, 7.88, 10.15], [1.527, 4.835, 5.305], [4.264, 3.142, 4.334], [4.419, 8.197, 2.087]]}}, "structure_relaxed_by_dft": {"cubic_cell_side_angstrom": 11.368, "positions_angstrom": {"Bi": [[8.683, 1.91, 9.525], [6.929, 2.037, 5.791], [10.864, 7.088, 10.897], [9.544, 10.937, 5.585], [10.622, 4.631, 1.94], [10.91, 6.962, 7.03], [6.272, 8.773, 6.124], [4.413, 10.672, 8.005]], "La": [[1.657, 1.71, 6.81], [5.676, 10.815, 0.274], [8.443, 1.869, 2.123], [9.867, 3.493, 5.996], [6.699, 5.179, 3.447], [0.954, 7.641, 3.356], [9.955, 10.443, 0.739], [0.501, 3.924, 9.845], [2.218, 1.353, 0.512], [3.752, 10.97, 3.521], [2.828, 7.26, 8.625], [0.254, 10.157, 9.001], [6.171, 5.385, 7.218], [2.904, 5.217, 1.468]], "O": [[2.368, 10.594, 8.125], [5.354, 8.33, 0.3], [2.763, 7.633, 1.337], [7.972, 2.997, 4.174], [2.576, 3.152, 5.054], [4.505, 8.84, 9.177], [5.504, 6.897, 5.314], [5.077, 6.549, 2.369], [3.963, 3.015, 11.026], [2.966, 5.407, 10.391], [0.757, 4.101, 6.806], [7.006, 9.514, 9.924], [3.484, 8.455, 3.731], [0.944, 10.875, 11.177], [3.634, 5.849, 6.785], [1.341, 6.657, 5.651], [10.413, 2.678, 8.56], [8.078, 4.374, 1.639], [4.418, 1.191, 1.516], [8.118, 10.152, 7.039], [9.673, 1.673, 0.032], [3.34, 10.203, 1.132], [8.979, 8.982, 2.537], [7.607, 8.673, 4.52], [2.844, 5.709, 3.968], [0.257, 10.974, 6.789], [0.116, 4.598, 4.191], [0.372, 6.158, 9.167], [10.433, 0.437, 2.547], [7.797, 0.064, 4.096], [7.742, 3.736, 6.919], [5.505, 3.984, 5.24], [11.335, 1.562, 4.944], [1.908, 0.951, 2.829], [0.42, 9.064, 1.585], [2.119, 2.247, 9.205], [9.369, 10.641, 9.608], [7.111, 7.757, 7.79], [7.532, 6.774, 10.687], [10.416, 8.092, 5.104], [7.859, 3.938, 9.867], [4.008, 1.647, 7.381], [2.868, 11.204, 5.705], [5.779, 4.695, 0.266], [0.684, 6.085, 1.164], [3.299, 8.539, 6.382], [5.684, 9.689, 2.613], [9.874, 8.272, 8.637], [1.019, 10.001, 4.366], [7.756, 10.99, 1.415], [1.246, 3.449, 0.755], [1.428, 8.389, 10.332], [4.921, 1.467, 4.356], [8.963, 1.364, 6.443], [0.924, 8.471, 7.455], [4.982, 3.743, 8.706], [4.698, 3.69, 2.584], [5.207, 6.333, 9.274], [4.514, 0.561, 9.817], [10.057, 6.594, 2.714], [6.71, 1.916, 0.456], [9.901, 5.13, 11.191], [8.366, 6.064, 4.838]], "Ti": [[3.589, 6.956, 5.346], [5.241, 2.747, 0.966], [7.509, 9.986, 3.014], [0.456, 0.378, 3.691], [4.672, 4.81, 10.172], [7.867, 5.045, 11.223], [1.742, 9.861, 6.181], [8.397, 9.344, 8.662], [1.869, 9.277, 0.521], [9.108, 7.51, 4.02], [3.955, 2.193, 9.06], [6.063, 7.892, 10.093], [1.531, 4.786, 5.247], [4.245, 3.086, 4.314], [4.419, 8.131, 2.088]]}}, "run_times": ["melt and quench on the learned potential PET-MAD-S 1.6 (with VASP's single points, to correct its pressure), 6 runs (97 to 100 atoms): 8,419 to 10,583 s each on 4 vCPUs (AMD EPYC).", "r²SCAN+rVV10 relaxation in VASP, 6 runs (97 to 100 atoms): 936 to 4,599 s each on 16 vCPUs (AMD EPYC).", "r²SCAN response to a field in VASP, 4 runs (97 to 100 atoms): 1,529 to 4,785 s each on 16 vCPUs (AMD EPYC, Intel Xeon).", "r²SCAN response to a field in VASP (again, by damped steps, as the Born charges had missed their sum rule), 4 runs (97 to 100 atoms): 3,571 to 5,209 s each on 16 vCPUs (AMD EPYC, Intel Xeon).", "r²SCAN+rVV10 force constants in VASP, 4 runs (97 to 100 atoms): 801 to 1,368 s each on 16 vCPUs (AMD EPYC, Intel Xeon).", "r²SCAN+rVV10 elastic constants in VASP, 6 runs (97 to 100 atoms): 1,272 to 2,130 s each on 16 vCPUs (AMD EPYC, Intel Xeon).", "HSE06 levels in VASP, 4 runs (97 to 100 atoms): 416 to 481 s each on 16 vCPUs (AMD EPYC, Intel Xeon).", "r²SCAN optical spectrum in VASP, 4 runs (97 to 100 atoms): 1,176 to 1,483 s each on 16 vCPUs (AMD EPYC, Intel Xeon)."]}